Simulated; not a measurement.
{"formula": "CsNbB2O6", "space_group": "Pmn2_1", "property": "relaxed structure and ground state", "method": {"name": "rVV10", "program": "VASP 6.6.1", "in_general": "The crystal is relaxed with density functional theory in VASP, a plane-wave PAW code, using rVV10, a nonlocal van der Waals functional, with spin. DFT starts from a learned potential's guess (PET-MAD or PET-OMat) where that lies near the starting structure, and from the starting structure too where the guess goes far. A few collinear magnetic orders are tried wherever a moment survives, and the relaxation keeps the starting symmetry unless such an order lowers it. All this is at 0 K, for perfectly ordered crystals, without zero-point energy, spin–orbit coupling or a Hubbard U. VASP gives the energies, forces and stresses, and our own optimiser moves the atoms and the cell, with the stress corrected for the finite cutoff."}, "structure": {"cell": {"a": 7.612, "b": 4.003, "c": 9.774}, "sites": [["Cs", "2a", 0, 0.0422, 0], ["Nb", "2a", 0, 0.3651, 0.395], ["B", "4b", 0.1641, 0.5146, 0.6826], ["O", "2a", 0, 0.5442, 0.7485], ["O", "2a", 0, 0.9096, 0.3951], ["O", "4b", 0.179, 0.4193, 0.5495], ["O", "4b", 0.1915, 0.4082, 0.2587]], "relaxed_in": "rVV10", "starting_structure": "a measured one from the Crystallography Open Database", "before_relaxation": {"space_group": "Pmn2_1", "cell": {"a": 7.527, "b": 3.988, "c": 9.717}, "sites": [["Cs", "2a", 0, 0.073, 0], ["Nb", "2a", 0, 0.3852, 0.3913], ["B", "4b", 0.1633, 0.509, 0.6784], ["O", "2a", 0, 0.535, 0.7453], ["O", "2a", 0, 0.94, 0.3904], ["O", "4b", 0.1782, 0.446, 0.5432], ["O", "4b", 0.1902, 0.437, 0.2677]]}}, "values": {"volume_Å3_per_atom": 14.89, "density_g_per_cm3": 3.83, "formation_energy_eV_per_atom": -2.676, "band_gap_eV": 3.15, "least_direct_gap_eV": 3.35, "magnetic_order": "none"}, "measured": ["Measured at an unlisted temperature: a = 7.527 Å, b = 3.988 Å and c = 9.717 Å (Akella and Keszler, Journal of Solid State Chemistry, 1995; COD 1510644). The relaxed volume is 2.1% larger. In the measured cell, the relaxed fractional coordinates put every atom within 0.16 Å of its measured place."], "notes_on_the_results": {"notes": ["Relaxed CsNbB₂O₆: space group Pmn2_1, 20 atoms in the primitive cell, 14.89 Å³ per atom, 3.83 g/cm³", "Neighbours: Cs has 8 O at 3.10 to 3.29 Å [5 more O at 3.79 to 3.90 Å]. Nb has 6 O at 1.82 to 2.18 Å [NbO₆ octahedron, uneven bonds, angles 84 to 96°]. B has 3 O (2 at 1.36 and 1 at 1.41 Å). O1 has 2 B at 1.41 Å (125° apart) and 2 Cs at 3.16 and 3.17 Å. O2 has 2 Nb at 1.82 and 2.18 Å (180° apart). O3 has 1 B at 1.36 Å, 1 Nb at 2.05 Å (B–O–Nb 133°) and 2 Cs at 3.10 and 3.29 Å. O4 has 1 B at 1.36 Å, 1 Nb at 1.98 Å (B–O–Nb 168°) and 1 Cs at 3.27 Å. The shortest Cs–B distance is 3.59 Å.", "DFT ends in this structure both from the starting structure and from a learned potential's guess.", "Formation energy: −2.676 eV per atom, from bcc Cs (space group Im-3m), bcc Nb (space group Im-3m), α-rhombohedral B (space group R-3m) and O₂ molecules.", "Magnetism: no moments survive from a start with parallel spins.", "Band gap (rVV10): 3.15 eV, indirect, from the zone-boundary point k = (0, 0.5, 0) to Γ. The least direct gap is 3.35 eV, at Γ. Here k is in the reciprocal axes of the conventional cell."]}, "run_times": {"this_calculation": ["VASP, rVV10 single point, 3 runs (20 atoms): from 93 s to 1.8 min (both of those: 16 k-points, spin-polarised, light settings) on 32 vCPUs, summing to 5.0 min.", "The learned potential PET-OMat, finite-difference Hessian to precondition DFT's relaxation, 2 runs (20 atoms): 9 to 13 s each on 4 vCPUs (AMD EPYC).", "VASP, rVV10 relaxation, 2 runs (20 atoms): 4.0 min (16 k-points, 4 steps) and 5.8 min (12 k-points, 10 steps) on 32 vCPUs.", "VASP, rVV10 single point with band energies (20 atoms, 36 k-points, bands at 103 k-points): 3.3 min on 32 vCPUs (AMD EPYC).", "Together these used 9.7 vCPU-hours."]}}